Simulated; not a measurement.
{"formula": "Li4Ni2OF7", "space_group": "Cm", "property": "effective masses", "method": {"name": "r²SCAN+U without spin–orbit coupling or phonons, as the bare bands' conductivity masses, averaged over each edge's carriers at 300 K", "program": "The DFT code and BoltzTraP2 26.3.1"}, "notes": ["A carrier's mass is the harmonic mean over directions.", "The distance to the next band is the least at one k-point, among the states within 0.1 eV of the edge.", "The moments are held in their order, which a real crystal may have lost at 300 K. Another order, even of nearly the same energy, can halve or double a heavy mass.", "Values are capped at 50 mₑ. A heavier mass is only rough, and the interpolation's noise can make it far too light.", "These masses can depend strongly on the U, and with the same U two codes differed by a quarter in one of our tests. Real carriers in such a crystal may hop as small polarons, which are left out.", "The remaining notes are on the crystal's structure and ground state.", "In our tests on five chlorides and bromides, the gap in r²SCAN with a U was up to 1.5 eV too narrow. We have tested no fluoride, whose gap may be several eV too narrow.", "r²SCAN+U can choose the wrong magnetic order, or give one to a crystal that really has none."], "caution": "Some of these results are doubtful; see the notes after them.", "structure": {"cell": {"a": 10.13, "b": 5.892, "c": 5.771, "beta": 124.35}, "sites": [["Li", "2a", 0, 0, 0], ["Li", "2a", 0.024, 0, 0.5278], ["Li", "2a", 0.3914, 0, 0.1294], ["Li", "2a", 0.6148, 0, 0.8468], ["Ni", "4b", 0.2546, 0.2571, 0.4848], ["O", "2a", 0.7358, 0, 0.2546], ["F", "2a", 0.2497, 0, 0.2486], ["F", "2a", 0.2568, 0, 0.7247], ["F", "2a", 0.7599, 0, 0.7423], ["F", "4b", 0.0161, 0.2309, 0.2676], ["F", "4b", 0.4914, 0.2669, 0.7333]], "relaxed_in": "r²SCAN+U (U = 2.4 eV on Ni)", "starting_structure": "a calculated one from the Alexandria database"}, "values": {"electron_mass_mₑ": "over 50", "electron_masses_by_direction_mₑ": {"at 20° from [101]": "over 50", "across that direction": "over 50"}, "electron_density_of_states_mass_mₑ": 33, "effective_density_of_conduction_states_at_300_K_per_cm3": 4.8e+21, "distance_to_the_next_conduction_band_of_its_spin_eV": 2.97, "hole_mass_mₑ": 4.2, "hole_masses_by_direction_mₑ": {"along b": 1.7, "at 21° from the normal to the ab plane": 8.0, "along [10−1]": "over 50"}, "hole_density_of_states_mass_mₑ": 5.8, "effective_density_of_valence_states_at_300_K_per_cm3": 3.5e+20, "distance_to_the_next_valence_band_of_its_spin_eV": 0.22}, "ground_state": {"method": "r²SCAN+U", "program": "dft", "energy_above_hull_meV_per_atom": 81, "magnetic_order": "antiferromagnetic"}, "notes_on_the_results": {"notes": ["Electrons: 480 mₑ at 20° from [101] and 1100 across that direction, with a harmonic mean of 770. Their density-of-states mass, with all bands and valleys, is 33.4 mₑ. At the edge's own wavevector, the next band of its spin lies 2.97 eV higher. Among the states within 0.1 eV of the edge, that vertical distance is no smaller.", "Holes: 1.68 mₑ along b, 7.99 at 21° from the normal to the ab plane and 11000 along [10−1], with a harmonic mean of 4.17. Their density-of-states mass, with all bands and valleys, is 5.82 mₑ. At the edge's own wavevector, the next band of its spin lies 0.30 eV lower. Among the states within 0.1 eV of the edge, that vertical distance falls to about 0.22 eV.", "The gap of these bands, 1.39 eV, is well under HSE06's, 2.97, but HSE06 can overstate the gaps of such compounds, so either may be the nearer.", "The magnetic cell is twice as large as the crystal's primitive cell. That folds the bands, so the next band can be the same one, brought from another wavevector."], "on_the_method": {"known_error": "We have no test on magnets or on bands as narrow as its electrons' and holes', whose masses depend strongly on the functional and the U, and whose real carriers often hop as small polarons."}}, "run_times": {"this_property": ["r²SCAN+U single point with band energies, 4 runs (28 atoms, 160 k-points, spin-polarised): from 48 s (bands at 57 k-points) to 3.1 min (bands at 320 k-points) on 16 vCPUs (Intel Xeon), summing to 8.6 min.", "BoltzTraP2, band interpolation and Boltzmann transport (28 atoms, 6 bands, 190 irreducible k-points): 6 s on 4 vCPUs (AMD EPYC).", "Together these used 2.3 vCPU-hours."]}}